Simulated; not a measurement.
{"formula": "Y2Ni2Zn3", "space_group": "C2/m", "property": "electric field gradients and quadrupole couplings", "method": {"name": "r²SCAN", "program": "our DFT code", "known_error": "In our tests on 74 crystals, 83 quadrupole couplings of various elements lay typically 10% from the measured ones, and within 25% four times in five, though small ones can be far off."}, "notes": ["The gradients are for atoms at rest. Vzz is the tensor's principal value of largest size. A coupling is the size of eQVzz/h, for the isotope's tabulated quadrupole moment Q (Stone, IAEA, INDC(NDS)-0833, 2021). A site's number counts its element's sites in the structure's order.", "The gradient at Ni is less sure than the known error says. In our repeats of gradients over 0.3 × 10²¹ V/m² that passed our other checks, our DFT code's and VASP's sizes differed by over a quarter at 17 of 48 sites of Ni and 12 of 44 of Ir, against 4% of all others."], "caution": "Some of these results are doubtful; see the notes after them.", "structure": {"cell": {"a": 9.502, "b": 4.003, "c": 6.901, "beta": 114.17}, "sites": [["Y", "4i", 0.3587, 0, 0.2307], ["Ni", "4i", 0.3659, 0, 0.8059], ["Zn", "2a", 0, 0, 0], ["Zn", "4i", 0.1397, 0, 0.4397]], "relaxed_in": "r²SCAN", "starting_structure": "a calculated one from the Open Quantum Materials Database"}, "values": {"sites": {"Y": {"Vzz_1e21_V_per_m2": -3.51, "asymmetry": 0.71}, "Ni": {"Vzz_1e21_V_per_m2": 4.83, "asymmetry": 0.44, "isotope": "61Ni", "quadrupole_coupling_size_MHz": 18.9, "highest_NQR_line_MHz": 9.77}, "Zn1": {"Vzz_1e21_V_per_m2": 8.32, "asymmetry": 0.46, "Vzz_axis": "at 89° to its shortest bond (to Ni)", "isotope": "67Zn", "quadrupole_coupling_size_MHz": 24.5, "highest_NQR_line_MHz": 7.09}, "Zn2": {"Vzz_1e21_V_per_m2": -3.01, "asymmetry": 0.8, "Vzz_axis": "towards a neighbouring Zn", "isotope": "67Zn", "quadrupole_coupling_size_MHz": 8.87, "highest_NQR_line_MHz": 2.42}}}, "ground_state": {"method": "r²SCAN", "program": "our DFT code", "energy_above_hull_meV_per_atom": 1, "magnetic_order": "none"}, "notes_on_the_results": {"notes": ["At Y and Ni, a coarser mesh of k-points may change the gradient by up to a quarter, or by 0.04 × 10²¹ V/m² where it is small.", "Where the asymmetry is near 1, Vzz's sign and axis say little."]}, "run_times": {"this_property": ["Our DFT code, r²SCAN single point with electric field gradients, 2 runs (7 atoms): 20 s (1,536 k-points) and 52 s (3,600 k-points) on 16 vCPUs (AMD EPYC)."]}}